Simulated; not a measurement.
{"formula": "Na4Zr2Si3O12", "space_group": "R-3c", "property": "electric field gradients and quadrupole couplings", "method": {"name": "r²SCAN", "program": "dft", "known_error": "In our tests on 74 crystals, 83 quadrupole couplings of various elements lay typically 10% from the measured ones, and within 25% four times in five, though small ones can be far off."}, "notes": ["The gradients are for atoms at rest. Vzz is the tensor's principal value of largest size. A coupling is the size of eQVzz/h, for the isotope's tabulated quadrupole moment Q (Stone, IAEA, INDC(NDS)-0833, 2021). A site's number counts its element's sites in the structure's order.", "The remaining notes are on the crystal's structure and ground state.", "A measured crystal that otherwise matches it is reported with a distortion to a lower symmetry, which the calculated one lacks.", "The gap in r²SCAN is typically 20 to 30% too narrow, by our tests."], "values": {"sites": {"Na1": {"Vzz_1e21_V_per_m2": -1.08, "asymmetry": 0.0, "Vzz_axis": "along c", "isotope": "23Na", "quadrupole_coupling_size_MHz": 2.7, "highest_NQR_line_MHz": 1.35}, "Na2": {"Vzz_1e21_V_per_m2": -0.89, "asymmetry": 0.09, "Vzz_axis": "at 60° to its shortest bond (to O)", "isotope": "23Na", "quadrupole_coupling_size_MHz": 2.23, "highest_NQR_line_MHz": 1.12}, "Zr": {"Vzz_1e21_V_per_m2": 3.99, "asymmetry": 0.0, "isotope": "91Zr", "quadrupole_coupling_size_MHz": 17.0, "highest_NQR_line_MHz": 5.09}, "Si": {"Vzz_1e21_V_per_m2": 0.88, "asymmetry": 0.53}, "O1": {"Vzz_1e21_V_per_m2": 4.5, "asymmetry": 0.03, "isotope": "17O", "quadrupole_coupling_size_MHz": 2.79, "highest_NQR_line_MHz": 0.836}, "O2": {"Vzz_1e21_V_per_m2": 4.71, "asymmetry": 0.13, "isotope": "17O", "quadrupole_coupling_size_MHz": 2.92, "highest_NQR_line_MHz": 0.872}}}, "structure": {"cell": {"a": 9.225, "c": 21.987}, "sites": [["Na", "6b", 0, 0, 0], ["Na", "18e", 0.3675, 0, 0.25], ["Zr", "12c", 0, 0, 0.146], ["Si", "18e", 0.7022, 0, 0.25], ["O", "36f", 0.012, 0.2003, 0.6902], ["O", "36f", 0.0176, 0.1844, 0.417]], "relaxed_in": "r²SCAN", "starting_structure": "a measured one from the Crystallography Open Database"}, "ground_state": {"method": "r²SCAN", "program": "dft", "energy_above_hull_meV_per_atom": 2, "magnetic_order": "none"}, "notes_on_the_results": {"notes": ["The remaining notes are on the crystal's structure and ground state.", "The crystal's relaxation began in space group R3c with 42 atoms in the primitive cell, and ended within 0.03 Å of the higher symmetry of space group R-3c."]}, "run_times": {"this_property": ["r²SCAN single point with electric field gradients (42 atoms, 4×4×4 k-mesh): 15 s on 16 vCPUs (AMD EPYC)."]}}